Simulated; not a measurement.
{"formula": "Ca4InSnP2", "space_group": "Amm2", "property": "plasma frequency and Fermi velocity", "method": {"name": "r²SCAN+rVV10", "program": "The DFT code and BoltzTraP2 26.3.1", "known_error": "In our tests on 28 metals, its plasma frequencies missed the measured ones by 13% in the median and were mostly too high, most of all in the magnets Fe and FeSn, at 1.7 and 2.6 times the measured."}, "notes": ["BoltzTraP2 interpolated the bands from 432 irreducible k-points. The sums over the Fermi surface are at 300 K, without spin–orbit coupling. The plasma frequency is Drude's, unscreened. All electrons are taken to have one mean free path λ, which isn't calculated. Correlations that make electrons heavier are left out."], "structure": {"cell": {"a": 5.434, "b": 4.033, "c": 20.591}, "sites": [["Ca", "2a", 0, 0, 0], ["Ca", "2a", 0, 0, 0.1896], ["Ca", "2b", 0.5, 0, 0.3799], ["Ca", "2b", 0.5, 0, 0.5711], ["In", "2a", 0, 0, 0.8278], ["Sn", "2b", 0.5, 0, 0.7443], ["P", "2a", 0, 0, 0.597], ["P", "2b", 0.5, 0, 0.9722]], "relaxed_in": "r²SCAN+rVV10", "starting_structure": "a calculated one from the Open Quantum Materials Database"}, "values": {"plasma_frequency_eV": 2.41, "rms_fermi_velocity_1e5_m_per_s": 5.03, "resistivity_times_mean_free_path_1e-16_ohm_m2": 47.0, "lowest_plasma_frequency_eV": 0.58, "highest_plasma_frequency_eV": 3.6, "resistivity_times_mean_free_path_along_best_axis_1e-16_ohm_m2": 26.3, "resistivity_times_mean_free_path_along_worst_axis_1e-16_ohm_m2": 471}, "ground_state": {"method": "r²SCAN+rVV10", "program": "dft", "energy_above_hull_meV_per_atom": 142, "magnetic_order": "none"}, "notes_on_the_results": {"notes": ["The plasma frequency is 3.60 eV along b, 2.04 along a and 0.58 along c, with a root mean square of 2.41. On their own k-mesh, these sums have 0.25 states per eV and atom at the Fermi level.", "The resistivity times λ is 26.3 × 10⁻¹⁶ Ω m² along b, 42.2 along a and 471 along c, with a harmonic mean of 47.0."]}, "run_times": {"this_property": ["r²SCAN+rVV10 single point with band energies, 5 runs (8 atoms, 200 k-points): from 9 s (bands at 68 k-points) to 41 s (bands at 320 k-points) on 16 vCPUs, summing to 1.8 min.", "BoltzTraP2, band interpolation and Boltzmann transport, 3 runs (8 atoms, 5 bands): from 3 s (68 irreducible k-points) to 5 s (432 irreducible k-points) on 4 vCPUs (AMD EPYC), summing to 11 s.", "Together these used 29 vCPU-minutes."]}}